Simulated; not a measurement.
{"title": "A matched pair for the selective deposition of HfO₂: Hf(NMe₂)₄, with SiMe₃(NMe₂) as the inhibitor, on W(110) and on fluorinated HfO₂", "precursor": "Hf(NMe₂)₄ [tetrakis(dimethylamido)hafnium]", "inhibitor": "SiMe₃(NMe₂) [(dimethylamino)trimethylsilane]", "co-reactant": "H₂O [water]", "series": ["Selective deposition: Hf(NMe₂)₄ [tetrakis(dimethylamido)hafnium], after SiMe₃(NMe₂) [(dimethylamino)trimethylsilane], on two surfaces. The first is bare W(110), and the second is each member in turn"], "method": "Plane-wave PAW DFT, on periodic slabs. Learned potentials quenched any glass and proposed the poses and paths, and r²SCAN+rVV10 refined the lowest, so it gives the structures, bond lengths and charges. The other functionals' energies are single points on those structures, with hybrids only where the slab has a gap. A lower pose or path may exist, and only a few sorts of first reaction were searched. On a layer those were up to three sorts at what is left of the surface, and one attack on the inhibitor.", "known_errors": "Such calculations failed our test of whether they predict a measured selectivity. A kinetic rule, which we fixed beforehand, turned their energies into a call of growth on one surface, on the other, or with no selectivity. It was right for 22 of 50 published cases (44%), where always saying “no selectivity” is right for 25. Of the 25 selective cases it got 6 and had 3 backwards, and it called 9 of the other 25 selective. Where all the functionals agreed it was right for 19 of 38. On 24 further cases it got 11, as does that same guess. This tests the slabs, the energies and that rule together, and says nothing of any one energy's accuracy. The simpler comparisons of rates that are given here weren't tested themselves, and neither they nor the methods' agreement should be read as a forecast of whether or where a film grows. Each surface is one small, ideal patch, which is taken to stay as it is. A rate is that of the most reactive site that was found, however scarce, so a face with few such sites can seem as reactive as one with many. Steps, grain boundaries, dirt, later reactions, the precursor's decomposition in the gas and the growth of nuclei are left out, so a ratio of first steps' rates isn't a film's selectivity. This method's transition states missed our check against measurements: r²SCAN+rVV10 put 18 of 19, mostly of small molecules on silicon and metals, lower against the gas than experiments do, and was off by 0.38 eV on average (76% of their mean size, or 3.7 decades in a rate at 250 °C), and rev-vdW-DF2 by 0.30 eV (59%). A second check judged r²SCAN+rVV10's mean errors by pass marks that we fixed beforehand. Its measurements are mostly of small molecules, and its desorptions mostly of weakly bound ones, near 200 K. The 55 free-energy barriers to desorption from metals were 22% off, mostly too high, which passes, but is no better than guessing one value for all (rev-vdW-DF2 was 30% off, mostly too low, and misses). Without Au and Ag r²SCAN+rVV10's error is 32%, which would miss. The 31 on bare oxides and graphite were 18% off, which passes (rev-vdW-DF2 was 29% off, and misses). The 20 prefactors of desorption were 1.5 decades off, mostly too high, which only just passes, but is no better than guessing one value for all. The 16 free-energy barriers to a first reaction on metals were 26% off, mostly too low, which misses (rev-vdW-DF2 was 26% off, mostly too low, and misses). The 14 free-energy barriers to a layer's decomposition on metals were 51% off, mostly too high, which misses, and is no better than guessing one value for all (rev-vdW-DF2 was 50% off, and misses). The worst was four times too high, in a perfect layer that left its fragments no free site, and 3 more layers gave no value. The 10 chances that a precursor reacts at a collision were 4.2 decades off, too high in 8, which misses, and is no better than guessing one value for all (rev-vdW-DF2 was 4.0 decades off, too high in 8, and misses). About half of those references are our estimates from the dose that saturates a face, whereas the calculation is for its best site. The 12 chances that H₂ or CH₄ reacts at a collision with a metal were 1.6 decades off, too high in 12, which passes (rev-vdW-DF2 was 1.0 decades off, too high in 10, and passes). The 43 full layers' densities were 27% off, which misses. On metals the outcome was right for 42 of 43 molecules that react on heating, and 18 of 27 that leave whole, which misses. Another 5 of its slowest cases hadn't ended. No rate was checked for a precursor of Mo, Ru or Hf, on a native oxide, or for any precursor on a layer. The fluorinated HfO₂ slab isn't in its lowest form. The values here count from the slab as it was prepared, unless they say otherwise.", "definitions": "Energies are electronic ones, in eV, with no zero-point term. A binding energy, a top and a reaction energy count from the surface and the molecule apart, and are negative where they lie lower. A reaction's top is its highest saddle, or what stands in for one, and its products may lie higher still. Its barrier is that top above the whole molecule's bound state, as it's given. No barrier was searched between that state and the gas or a path's start, so the desorption barrier is taken as the binding's size. A reaction's values are those of the site where its path was followed, and its product may lie lower at another. A table of the fastest reaction's rates takes each method's own fastest at each temperature. But on a layer each reaction's way in from the gas was followed too, and gives the top where it's the harder step. A layer's loss counts from the intact layer, with any co-reactant apart. It's that of one of the better-held molecules, so a weaker one may go sooner, and the last ones later. A method that has no value for it is given r²SCAN+rVV10's in the fates. Those and the uptakes are a freshly dosed layer's, before any co-reactant. A star marks what is bound to the surface, and ·H a molecule or ligand that has taken up a hydrogen.", "rates": {"about": "Rates are by transition-state theory, from each named method's energies on r²SCAN+rVV10's structures, with a value for each temperature. The spread is the range of the methods' logarithms. rev-vdW-DF2 and optB88-vdW are close kin, so their agreement shows little. Gases are ideal, with their translation, rigid rotation, symmetry number and spin. Calculated vibrations are r²SCAN+rVV10's harmonic ones, of the whole molecule and of the surface's light atoms that it engages. A small imaginary one counts as real, and any under 50 cm⁻¹ is raised to that. Estimated vibrations come from a rule of ours, which turns a gas's rigid motions into soft vibrations and is fitted to calculated ones, so their prefactors are only typical ones. On 919 calculated states, most of them outside that fit, it misses the free energy's thermal part by 12% on average (about 13-fold in a rate at 280 °C), and by far more with bulky ligands, so it's shifted to match a like calculated state where there is one. For a bulky precursor that is bonded or reacting on an insulator's layer, that shift instead comes from fits of ours to how tightly its structure is held, made on about 4,000 calculated states. With each face left out in turn, they miss those states' thermal part by 5% on average (about threefold in a rate at 250 °C). They're less sure in the most crowded states, and at a top that is no saddle. On a conductor's layer the same fits are used, and are less sure, since they were made on insulators. They're corrected there by half of their mean miss on the clean face, for that precursor or else for others. Every site is taken to cover 0.2 nm², to match the calculated one, to ignore its neighbours and to trap each molecule that strikes it while it's empty. Desorption follows from that by detailed balance. “At once” marks a constant over kT/h, about 10¹³ s⁻¹, where this theory fails and no spread is given. A reaction's rate is how fast an unreacted site is converted for good, if that were its only reaction. A product can fall back until its by-product leaves, or until a further step uses it up, which is assumed to take a second. Only the time that a site spends unreacted is counted, so a rate can exceed that step's. A layer's group that leaves as a molecule counts as lost only once it's in the gas. An H atom that splits off an arriving molecule on a metal is assumed not to return. The rate includes the wait for a molecule, so it can't exceed the collisions, and methods that all reach that limit may still differ on the barrier. Tunnelling, other conformers and a weakly bound molecule's free gliding are left out, so the spread isn't the whole error. These are single steps on an ideal face, and not rates of growth.", "celsius": [150, 250, 350], "pressures_Pa": {"precursor": 10, "inhibitor": 100, "co-reactant": 100}}, "surfaces": {"W(110)": {"is": "bare W(110)", "work_function_eV": {"r²SCAN+rVV10": 4.99}}, "fluorinated HfO₂": {"is": "amorphous HfO₂ with 6.7 F per nm²", "note": "This is one patch of 1.2 nm² of one glass, whose sites differ from each other and from other patches'.", "slab's_band_edges_from_the_vacuum_eV": {"r²SCAN+rVV10": {"highest_filled": -7.09, "lowest_empty": -2.74}, "HSE06-D3(BJ)": {"highest_filled": -7.78, "lowest_empty": -2.34}}}}, "precursor_on_the_clean_surfaces": {"W(110)": {"cell": "1.13 nm², 64 atoms before the gas, 3×3 k-points and 510 eV", "whole_molecule": {"held_by": "3 bonds between its Hf and the face's W and 3 bonds between its N and the face's W", "shortest_distances_Å": {"its Hf to the face's W": 2.97, "its N to the face's W": 2.3}, "its_most_stretched_bond": "Hf–N, by 7%", "bader_charge_of_the_bound_molecule_e": -0.37, "binding_energy_eV": {"r²SCAN+rVV10": -4.02, "rev-vdW-DF2": -3.41, "optB88-vdW": -3.36, "spread": "0.66 eV (16%)"}, "vibrations": "calculated", "desorption": {"log10_prefactor_per_second_at_250_C": 23.8, "log10_rate_constant_per_second": {"r²SCAN+rVV10": [-23.7, -14.6, -8.5], "rev-vdW-DF2": [-16.6, -8.8, -3.6], "optB88-vdW": [-15.9, -8.3, -3.2], "spread": [7.8, 6.3, 5.3]}}}, "fastest_reaction_by_r²SCAN+rVV10_at_250_C": {"equation": "Hf(NMe₂)₄ → C₈H₂₃HfN₄* + H*, by C–H scission", "sort": "scission of one of its C–H bonds", "lengths_at_its_top_Å": {"C–H, parting": 1.48}, "bader_charge_of_the_gas's_atoms_at_its_end_e": -1.24, "barrier_eV": {"r²SCAN+rVV10": 0.4, "rev-vdW-DF2": 0.37, "optB88-vdW": 0.44, "spread": "0.07 eV (18%)"}, "vibrations": "calculated", "log10_prefactor_per_second_at_250_C": 13.2}, "log10_rate_of_the_fastest_reaction_per_site_per_second": {"r²SCAN+rVV10": [4.1, 4.1, 4.0], "rev-vdW-DF2": [4.1, 4.1, 4.0], "optB88-vdW": [4.1, 4.1, 4.0], "spread": [0.0, 0.0, 0.0]}, "other_reactions": [{"equation": "Hf(NMe₂)₄ → Hf(NMe₂)₃* + NMe₂*", "doubts": ["Some of these results are doubtful; see the notes after them."], "notes_on_the_results": {"doubts": ["At 250 °C its product mostly falls back.", "One of its bonds parts where no saddle was located, so its saddle is that of another stage."]}}]}, "fluorinated HfO₂": {"cell": "1.19 nm², 97 atoms before the gas, 1×1 k-points and 570 eV", "whole_molecule": {"held_by": "1 bond between its Hf and the face's F and 2 bonds between its N and the face's Hf", "shortest_distances_Å": {"its Hf to the face's F": 2.25, "its N to the face's Hf": 2.38}, "its_most_stretched_bond": "Hf–N, by 8%", "bader_charge_of_the_bound_molecule_e": 0.2, "binding_energy_eV": {"r²SCAN+rVV10": -2.92, "rev-vdW-DF2": -2.3, "optB88-vdW": -2.75, "HSE06-D3(BJ)": -2.93, "ωB97M-V": -3.04, "spread": "0.74 eV (25%)"}, "vibrations": "calculated", "desorption": {"log10_prefactor_per_second_at_250_C": 23.2, "log10_rate_constant_per_second": {"r²SCAN+rVV10": [-9.4, -3.2, 1.1], "rev-vdW-DF2": [-2.1, 2.8, 6.0], "optB88-vdW": [-7.4, -1.6, 2.4], "HSE06-D3(BJ)": [-9.6, -3.3, 0.9], "ωB97M-V": [-11.0, -4.4, 0.0], "spread": [8.9, 7.2, 6.0]}}}, "fastest_reaction_by_r²SCAN+rVV10_at_250_C": {"equation": "Hf(NMe₂)₄ → Hf(NMe₂)₃* + NMe₂*", "doubts": ["Some of these results are doubtful; see the notes after them."], "sort": "scission of its Hf–NMe₂ bond", "lengths_at_its_top_Å": {"Hf–N, parting": 3.24, "Hf–F, forming": 2.05, "N–Hf, forming": 2.14}, "bader_charge_of_the_gas's_atoms_at_its_end_e": 0.26, "barrier_eV": {"r²SCAN+rVV10": 1.37, "rev-vdW-DF2": 1.17, "optB88-vdW": 1.25, "HSE06-D3(BJ)": 1.32, "ωB97M-V": 1.5, "spread": "0.33 eV (24%)"}, "top_eV": {"r²SCAN+rVV10": -1.54, "rev-vdW-DF2": -1.13, "optB88-vdW": -1.5, "HSE06-D3(BJ)": -1.61, "ωB97M-V": -1.54, "spread": "0.48 eV (31%)"}, "reaction_energy_eV": {"r²SCAN+rVV10": -3.01, "rev-vdW-DF2": -2.43, "optB88-vdW": -2.88, "HSE06-D3(BJ)": -3.12, "ωB97M-V": -3.11, "spread": "0.69 eV (23%)"}, "vibrations": "calculated", "log10_prefactor_per_second_at_250_C": 15.4, "notes_on_the_results": {"doubts": ["Another proposed path, which might be lower, came to nothing in DFT.", "Its saddle is very loose, or another motion's."]}}, "log10_rate_of_the_fastest_reaction_per_site_per_second": {"r²SCAN+rVV10": [-0.4, 2.3, 2.4], "rev-vdW-DF2": [1.9, 3.6, 4.0], "optB88-vdW": [1.1, 2.9, 3.3], "HSE06-D3(BJ)": [0.2, 2.9, 3.2], "ωB97M-V": [-2.0, 1.3, 2.3], "spread": [3.9, 2.3, 1.7]}, "other_reactions": [{"equation": "F* + Hf(NMe₂)₄ → NMe₂* + HfF(NMe₂)₃", "doubts": ["Some of these results are doubtful; see the notes after them."], "r²SCAN+rVV10": {"top_eV": -2.39, "reaction_energy_with_the_by_product_in_the_gas_eV": -0.24}, "notes_on_the_results": {"doubts": ["On its path the molecule comes near its periodic image, so the values include that contact."]}}]}}, "inhibitor_on_the_clean_surfaces": {"W(110)": {"cell": "1.13 nm², 64 atoms before the gas, 3×3 k-points and 510 eV", "whole_molecule": {"held_by": "1 bond between its N and the face's W", "shortest_distances_Å": {"its N to the face's W": 2.41}, "its_most_stretched_bond": "Si–N, by 6%", "bader_charge_of_the_bound_molecule_e": -0.08, "binding_energy_eV": {"r²SCAN+rVV10": -1.38, "rev-vdW-DF2": -1.11, "optB88-vdW": -1.14, "spread": "0.27 eV (20%)"}, "vibrations": "calculated", "desorption": {"log10_prefactor_per_second_at_250_C": 19.1, "log10_rate_constant_per_second": {"r²SCAN+rVV10": [3.1, 6.2, 8.3], "rev-vdW-DF2": [6.4, 8.8, 10.5], "optB88-vdW": [6.1, 8.6, 10.2], "spread": [3.3, 2.6, 2.2]}}}, "fastest_reaction_by_r²SCAN+rVV10_at_250_C": {"equation": "SiMe₃(NMe₂) → C₅H₁₄NSi* + H*, by C–H scission", "doubts": ["Some of these results are doubtful; see the notes after them."], "sort": "scission of one of its C–H bonds", "lengths_at_its_top_Å": {"C–H, parting": 1.39}, "bader_charge_of_the_gas's_atoms_at_its_end_e": -1.13, "barrier_eV": {"r²SCAN+rVV10": 0.32, "rev-vdW-DF2": 0.34, "optB88-vdW": 0.43, "spread": "0.11 eV (34%)"}, "vibrations": "calculated", "log10_prefactor_per_second_at_250_C": 12.1, "notes_on_the_results": {"doubts": ["Its reaction energy is that of a lower form of the product, to which no way was calculated."]}}, "other_reactions": [{"equation": "SiMe₃(NMe₂) → SiMe₃* + NMe₂*", "doubts": ["Some of these results are doubtful; see the notes after them."], "notes_on_the_results": {"doubts": ["No path was found.", "On its path the molecule comes near its periodic image, so the values include that contact."]}}]}, "fluorinated HfO₂": {"cell": "1.19 nm², 97 atoms before the gas, 1×1 k-points and 570 eV", "whole_molecule": {"held_by": "1 bond between its N and the face's Hf", "shortest_distances_Å": {"its N to the face's Hf": 2.53}, "its_most_stretched_bond": "Si–N, by 5%", "bader_charge_of_the_bound_molecule_e": 0.07, "binding_energy_eV": {"r²SCAN+rVV10": -1.56, "rev-vdW-DF2": -1.28, "optB88-vdW": -1.57, "HSE06-D3(BJ)": -1.66, "ωB97M-V": -1.67, "spread": "0.39 eV (25%)"}, "vibrations": "calculated", "desorption": {"log10_prefactor_per_second_at_250_C": 19.4, "log10_rate_constant_per_second": {"r²SCAN+rVV10": [2.5, 5.7, 7.9], "rev-vdW-DF2": [5.8, 8.4, 10.2], "optB88-vdW": [2.4, 5.6, 7.8], "HSE06-D3(BJ)": [1.2, 4.7, 7.1], "ωB97M-V": [1.2, 4.7, 7.0], "spread": [4.6, 3.7, 3.2]}}}, "fastest_reaction_by_r²SCAN+rVV10_at_250_C": {"equation": "F* + SiMe₃(NMe₂) → NMe₂* + SiMe₃F", "sort": "a swap of its NMe₂ for the face's F", "lengths_at_its_top_Å": {"Si–N, parting": 2.5, "Si–F, forming": 1.77, "N–Hf, forming": 2.17}, "barrier_eV": {"r²SCAN+rVV10": 1.61, "rev-vdW-DF2": 1.52, "optB88-vdW": 1.58, "HSE06-D3(BJ)": 1.78, "ωB97M-V": 1.69, "spread": "0.26 eV (16%)"}, "desorption_barrier_of_the_by_product_eV": {"r²SCAN+rVV10": 0.46, "rev-vdW-DF2": 0.31, "optB88-vdW": 0.53, "HSE06-D3(BJ)": 0.48, "ωB97M-V": 0.52, "spread": "0.22 eV (48%)"}, "vibrations": "calculated", "log10_prefactor_per_second_at_250_C": 12.9}, "other_reactions": [{"equation": "SiMe₃(NMe₂) → SiMe₃* + NMe₂*", "r²SCAN+rVV10": {"reaction_energy_eV": -1.24}, "notes_on_the_results": {"doubts": ["At 250 °C its product mostly falls back.", "A path with a saddle 0.16 eV lower was passed over, for its poorer product or its other stages."]}}]}}, "inhibitor_layers": {"W(110)": {"form": "a layer of SiC₅H₁₄N from SiMe₃(NMe₂), held by C–W and N–W bonds (SiMe₃(NMe₂) → SiC₅H₁₄N* + ½ H₂)", "molecules_in_the_cell": 3, "molecules_per_nm2": 2.0, "height_Å": 5.4, "bonds_to_the_face": {"Si–W": {"for_each_molecule": 0.3, "mean_Å": 3.18}, "C–W": {"for_each_molecule": 2.3, "mean_Å": 2.36}, "N–W": {"for_each_molecule": 1.0, "mean_Å": 2.4}}, "share_of_the_face_hidden_from_above": 0.84, "widest_opening_from_above_Å": 1.4, "widest_opening_with_one_missing_Å": 7.0, "energy_of_adding_the_first_eV": {"r²SCAN+rVV10": -1.63, "rev-vdW-DF2": -1.39, "optB88-vdW": -1.34, "spread": "0.29 eV (18%)"}, "loss_by_heat": {"equation": "C₅H₁₄NSi* → CH₂* + C₄H₁₂NSi*", "doubts": ["Only the scission of one of each molecule's Si–C bonds was searched. Its other bonds may part far sooner.", "Some of these results are doubtful; see the notes after them."], "vibrations": "calculated and estimated", "log10_rate_of_crossing_its_top_per_molecule_per_second": {"r²SCAN+rVV10": [10.7, 11.0, 11.3], "rev-vdW-DF2": [10.5, 10.9, 11.1], "optB88-vdW": [9.7, 10.2, 10.6], "spread": [1.0, 0.8, 0.7]}, "notes_on_the_results": {"doubts": ["By r²SCAN+rVV10 at 250 °C its product mostly falls back, so its rate of crossing is an upper limit on its decomposing by this path.", "In C₅H₁₄NSi* → CH₂* + C₄H₁₂NSi* nothing was followed to the gas. Its products lie where the path ended, which may be far above their lowest places. So the molecule may decompose nearly as fast as it crosses that top."]}}, "loss_by_H₂O": {"equation": "C₅H₁₄NSi* + H₂O → SiMe₃(NMe₂) + OH*", "doubts": ["Some of these results are doubtful; see the notes after them."], "reaction_energy_with_the_by_product_in_the_gas_eV": {"r²SCAN+rVV10": 0.43, "rev-vdW-DF2": 0.32, "optB88-vdW": 0.3, "spread": "0.13 eV (30%)"}, "the_same_with_the_product_settled_to_a_lower_form_which_the_rates_do_not_use_eV": {"r²SCAN+rVV10": 0.1, "rev-vdW-DF2": 0.02, "optB88-vdW": 0.02, "spread": "0.08 eV (80%)"}, "vibrations": "calculated", "log10_rate_per_molecule_per_second": {"r²SCAN+rVV10": [-1.4, -0.8, -0.4], "rev-vdW-DF2": [-1.6, -1.0, -0.5], "optB88-vdW": [-0.6, -0.1, 0.2], "spread": [1.0, 0.9, 0.7]}, "notes_on_the_results": {"doubts": ["The layer is crowded, in that its weakest molecule gains 0.3 eV less than a lone one in r²SCAN+rVV10. Any one molecule's loss can relieve that, so a fast loss may only thin the layer."]}}}, "fluorinated HfO₂": {"form": "a layer of C₂H₆N from SiMe₃(NMe₂), held by N–Hf bonds, in place of some of the face's F (SiMe₃(NMe₂) + F* → C₂H₆N* + SiC₃H₉F)", "doubts": ["Some of these results are doubtful; see the notes after them."], "molecules_in_the_cell": 3, "molecules_per_nm2": 2.5, "height_Å": 1.8, "bonds_to_the_face": {"N–Hf": {"for_each_molecule": 2.0, "mean_Å": 2.29}}, "share_of_the_face_hidden_from_above": 0.51, "widest_opening_from_above_Å": 5.1, "widest_opening_with_one_missing_Å": 7.0, "energy_of_adding_the_first_eV": {"r²SCAN+rVV10": -0.38, "rev-vdW-DF2": -0.3, "optB88-vdW": -0.39, "HSE06-D3(BJ)": -0.45, "ωB97M-V": -0.39, "spread": "0.15 eV (39%)"}, "notes_on_the_results": {"doubts": ["By r²SCAN+rVV10 this form wouldn't be taken up in 100 s at 100 Pa and then stay for a second, between 100 and 300 °C, so the layer may not form.", "The layer that we call full hides 51% of the face, not counting the face's own groups, and has an opening 5.1 Å wide. Molecules in another form might fill that."]}}}, "precursor_on_a_full_layer": {"fluorinated HfO₂": "It wasn't calculated, since this layer isn't shown to stay at any of these temperatures, by any of the methods."}, "precursor_on_a_layer_with_one_molecule_missing": {"W(110)": {"note": "These take the layer as given, though r²SCAN+rVV10 doesn't show it to stay at 150 or 250 or 350 °C.", "cell": "1.48 nm², with 126 atoms in the slab and its layer, 2×2 k-points and a cutoff of 510 eV", "not_searched": ["No further reaction was searched, since in the learned potential the precursor reacts freely with the face itself."], "whole_molecule": {"held_by": "bonding of its Hf to the face's W and bonding of its N to the face's W", "shortest_distances_Å": {"its Hf to the face's W": 2.97}, "height_of_its_Hf_above_the_undisturbed_layer's_highest_heavy_atom_Å": -2.2, "bader_charge_of_the_bound_molecule_e": -0.47, "binding_energy_eV": {"r²SCAN+rVV10": -2.35, "rev-vdW-DF2": -1.78, "optB88-vdW": -1.86, "spread": "0.57 eV (24%)"}, "vibrations": "estimated", "desorption": {"log10_prefactor_per_second_at_250_C": 25.2, "log10_rate_constant_per_second": {"r²SCAN+rVV10": [-2.1, 3.1, 6.6], "rev-vdW-DF2": [4.7, 8.7, 11.3], "optB88-vdW": [3.8, 7.9, 10.7], "spread": [6.8, 5.6, 4.7]}}}, "fastest_reaction_by_r²SCAN+rVV10_at_250_C": {"equation": "Hf(NMe₂)₄ → C₈H₂₃HfN₄* + H*, by C–H scission", "doubts": ["Some of these results are doubtful; see the notes after them."], "sort": "scission of one of its C–H bonds", "lengths_at_its_top_Å": {"C–H, parting": 1.37}, "barrier_eV": {"r²SCAN+rVV10": 0.35, "rev-vdW-DF2": 0.31, "optB88-vdW": 0.34, "spread": "0.04 eV (11%)"}, "vibrations": "estimated", "log10_prefactor_per_second_at_250_C": 13.7, "notes_on_the_results": {"doubts": ["Its saddle wasn't followed down to the reactants and the products."]}}, "log10_rate_of_the_fastest_reaction_per_site_per_second": {"r²SCAN+rVV10": [4.1, 4.1, 4.0], "rev-vdW-DF2": [4.1, 4.1, 3.8], "optB88-vdW": [4.1, 4.1, 4.0], "spread": [0.0, 0.0, 0.2]}}, "fluorinated HfO₂": "It wasn't calculated, since this layer isn't shown to stay at any of these temperatures, by any of the methods."}, "comparison": {"about": "These are calculated steps on ideal slabs, and no forecast of whether or where a film grows, even where the methods agree. A rule that we built on such steps called 22 of 50 published cases of selective deposition rightly (44%), where always saying “no selectivity” gets 25. What follows comes from the same states as the rates above. The precursor's uptake is how often an empty site gains it for at least a second. Where the bound molecule stays that long, every collision is assumed to count, less any that a calculated saddle before that state turns back. Otherwise it's the collisions times the chance of its likeliest reaction that leaves its central atom there. It has a range where a product can fall back or carry that atom off, or where the whole molecule, if it ignored its neighbours, would fill most sites but leaves within a second, as the further step that uses that state up takes a second or no time. Where r²SCAN+rVV10 has a by-product leave within that second, its calculated exit is the further step, and gives no range. By our own criterion the inhibitor stays where a lone molecule takes the layer's form within 100 s at 100 Pa, and then can't return to the gas within a second. A form that loses an H to a metal, or an acidic one to a bare metallic nitride's N or a metal's adsorbed O (whose hop to the metal is assumed), stays instead unless it's over 0.2 eV uphill in free energy, with that H adsorbed or gone as H₂ at 0.1 Pa, and always where we lack the H's energy. The layer is then taken to be complete, unless heat removes one of its molecules, or takes one over the top of a scission on a metal (other than a β hydrogen's), within a second, which may only thin it, and the precursor then has no rate. Nor has it where a form that wouldn't last crosses such a top, or loses one of two fragments other than H, sooner than it returns to the gas. Otherwise, where no form stays the surface is taken to be clean, though a few molecules may still break there, and where only another form does, whose layer wasn't calculated, the precursor has no rate. A layer is full by our own cut-off on what a further molecule gains, and a missing molecule's site is as it was before the inhibitor came. Further bonds, cross-links and reactions of a molecule's leftover ligands are left out, and only a few sorts of loss were searched. A form that has given off a by-product is assumed not to return, though on a hydroxylated oxide it might, by taking a neighbouring OH's proton.", "the_inhibitor's_fate": {"W(110)": {"note": "These leave out a possible way of decomposing, which wasn't searched.", "r²SCAN+rVV10": ["thins or decomposes", "thins or decomposes", "thins or decomposes"], "rev-vdW-DF2": ["thins or decomposes", "thins or decomposes", "thins or decomposes"], "optB88-vdW": ["thins or decomposes", "thins or decomposes", "thins or decomposes"]}, "fluorinated HfO₂": {"r²SCAN+rVV10": ["reacts too slowly to stay", "reacts too slowly to stay", "reacts too slowly to stay"], "rev-vdW-DF2": ["reacts too slowly to stay", "reacts too slowly to stay", "reacts too slowly to stay"], "optB88-vdW": ["reacts too slowly to stay", "reacts too slowly to stay", "reacts too slowly to stay"], "HSE06-D3(BJ)": ["reacts too slowly to stay", "reacts too slowly to stay", "reacts too slowly to stay"], "ωB97M-V": ["reacts too slowly to stay", "reacts too slowly to stay", "reacts too slowly to stay"]}}, "log10_of_the_precursor's_uptake_on_W(110)_over_that_on_fluorinated HfO₂": {"without the inhibitor": {"r²SCAN+rVV10": [0.0, 0.0, 0.0], "rev-vdW-DF2": [0.0, 0.2, "0.0 to 3.3"], "optB88-vdW": [0.0, 0.0, 0.1], "spread": [0.0, 0.2, 3.3]}}, "at_250_C": {"the inhibitor": "By r²SCAN+rVV10, on W(110) the inhibitor thins or decomposes, and on fluorinated HfO₂ it reacts too slowly to stay. On W(110) heat breaks up a better-held molecule of the layer in very roughly 10^-11 s (C₅H₁₄NSi* → CH₂* + C₄H₁₂NSi*, -0.3 eV), though its fragments may rejoin. What that leaves can differ from the calculated gap. On W(110) H₂O removes a better-held molecule of the layer in about 10^1 s (C₅H₁₄NSi* + H₂O → SiMe₃(NMe₂) + OH*, +0.4 eV), which may only thin it, as it's crowded. What that leaves can differ from the calculated gap. On fluorinated HfO₂ the inhibitor would react in about 10^2.9 s, so a longer dose or a slightly lower barrier would leave some of it.", "without the inhibitor": "By r²SCAN+rVV10, on W(110) the precursor binds by 4.0 eV and stays, and is assumed to be taken up at every collision, which is an upper limit, as any barrier on its way in is left out. On fluorinated HfO₂ the precursor binds by 2.9 eV and stays, and is assumed to be taken up at every collision, which is an upper limit, as any barrier on its way in is left out. On fluorinated HfO₂ the precursor also reacts and leaves again (F* + Hf(NMe₂)₄ → NMe₂* + HfF(NMe₂)₃), at about 10^-2 s⁻¹, which doesn't deposit its central atom but changes the face. Its calculated uptake is within tenfold on the two by all 3 methods. It's over 1 s⁻¹ on both by all 3 methods."}}, "run_times": {"about": "Measured hours of all the calculations that this pair draws on, most of which other records share. A card is a GPU.", "programs": ["dft", "dft", "PET-MAD-S 1.6.0", "simple-dftd3 1.7"], "r²SCAN+rVV10": {"core_hours": 1813.81}, "rev-vdW-DF2": {"core_hours": 118.02}, "optB88-vdW": {"core_hours": 116.19}, "HSE06-D3(BJ)": {"core_hours": 93.93, "card_hours": 0.01}, "ωB97M-V": {"core_hours": 306.28, "card_hours": 0.02}, "searches, and other runs": {"core_hours": 428.79, "card_hours": 0.25}}}